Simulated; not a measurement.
{"formula": "Ca2Ag3Al4Sn", "space_group": "P-4m2", "property": "Mössbauer parameters", "of": {"nucleus": "119Sn"}, "method": {"name": "r²SCAN", "program": "dft", "known_error": "In our tests its isomer shifts missed 27 measured ones by 0.12 mm/s on average, and its splittings were typically a quarter off, and too large for tin(II)."}, "notes": ["The parameters are for atoms at rest. Velocities are for the γ ray of 23.87 keV. The splitting has the sign of eQVzz, for the excited level's tabulated quadrupole moment Q of −132 mb (Stone, IAEA, INDC(NDS)-0833, 2021).", "The isomer shift is against CaSnO₃ or SnO₂, from the density at the nucleus by a straight line that is fitted to the measured shifts of 27 sites. How well it ranks similar crystals hasn't been tested.", "Spin–orbit coupling is left out, which can move the gradients at and beside Sn. In our tests it moved some heavy elements' by next to nothing, and Bi's in Bi₂Se₃ by over half."], "values": {"sites": {"Sn": {"isomer_shift_mm_per_s": 1.84, "quadrupole_splitting_mm_per_s": 0.58, "Vzz_1e21_V_per_m2": -7.01, "asymmetry": 0, "Vzz_axis": "along c"}}}, "structure": {"cell": {"a": 4.313, "c": 11.493}, "sites": [["Ca", "2g", 0, 0.5, 0.2606], ["Ag", "1a", 0, 0, 0], ["Ag", "2g", 0, 0.5, 0.6328], ["Al", "1c", 0.5, 0.5, 0.5], ["Al", "1d", 0, 0, 0.5], ["Al", "2g", 0, 0.5, 0.8518], ["Sn", "1b", 0.5, 0.5, 0]], "relaxed_in": "r²SCAN", "starting_structure": "a calculated one from the Alexandria database"}, "ground_state": {"method": "r²SCAN", "program": "dft", "energy_above_hull_meV_per_atom": 85, "magnetic_order": "none"}, "notes_on_the_results": {"notes": ["By Löwdin's projections, Sn's valence shell holds 1.26 s and 2.96 p electrons, of which the p orbital along the axis of Vzz holds 1.01 electrons, and the two across it 0.97 each on average. These counts move charge from anions to cations, so they compare only between sites with like neighbours, and to about 0.03 electron. In our tests an imbalance of under 0.2 electron followed the gradient poorly. In a few test crystals an s electron was worth about +3.6 mm/s of shift, and a p electron −0.4."]}, "run_times": {"this_property": ["r²SCAN single point with electric field gradients (10 atoms, 1,960 k-points): 21 s on 16 vCPUs (AMD EPYC).", "r²SCAN single point with electric field gradients (10 atoms, 864 k-points): 39 s on 4 vCPUs (AMD EPYC).", "r²SCAN single point (10 atoms, 384 k-points): 24 s on 4 vCPUs (AMD EPYC).", "Together these used 9.8 vCPU-minutes."]}}